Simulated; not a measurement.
{"formula": "MnInTiS3", "space_group": "Cmcm", "property": "band gap", "method": {"name": "HSE06, without phonons or spin–orbit coupling", "program": "dft", "known_error": "In our tests on 44 magnetic insulators of 3d metals, HSE06 missed the measured gap, mostly an edge of absorption, by 0.7 eV on average, and was usually too wide."}, "notes": ["Whether the gap is direct is judged in the zone of the magnetic cell, which is twice as large as the crystal's primitive cell and folds its bands.", "HSE06 can hold up moments and open a false gap in a compound that is really a metal, as many with one d electron or a mixed valence are.", "HSE06 with spin–orbit coupling isn't set up here for magnets.", "Spin–orbit coupling, which is left out, may change this gap.", "The remaining notes are on the crystal's structure and ground state.", "Without a U, r²SCAN can turn an insulating sulfide or selenide with moments into a metal, as r²SCAN did GaV₄S₈ in our tests, though most such metals had no gap in HSE06 either.", "r²SCAN can give a metal moments that are too large, or that the real one lacks, and can choose the wrong order."], "caution": "Some of these results are doubtful; see the notes after them.", "structure": {"cell": {"a": 3.571, "b": 13.291, "c": 9.84}, "sites": [["Mn", "4c", 0, 0.4142, 0.25], ["In", "4c", 0, 0.7196, 0.25], ["Ti", "4a", 0, 0, 0], ["S", "4c", 0, 0.0399, 0.25], ["S", "8f", 0, 0.3713, 0.0209]], "relaxed_in": "r²SCAN", "starting_structure": "a calculated one from the Open Quantum Materials Database"}, "values": {"band_gap_eV": 0.59, "gap_type": "indirect", "least_direct_gap_eV": 0.77, "band_gap_with_spin_orbit_eV": null}, "ground_state": {"method": "r²SCAN", "program": "dft", "energy_above_hull_meV_per_atom": 97, "band_gap_eV": 0.0, "magnetic_order": "antiferromagnetic"}, "notes_on_the_results": {"notes": ["HSE06's state is the lower of two that were found with the d or f orbitals filled differently, by 12 meV per atom.", "The structure was relaxed as a metal's, since r²SCAN leaves it no gap."]}, "run_times": {"this_property": ["HSE06 single point with band energies, 6 runs (24 atoms, 32 k-points, spin-polarised): from 78 s (bands at 10 k-points) to 95 s (bands at 15 k-points) on 32 vCPUs (AMD EPYC), summing to 8.8 min.", "PBEsol+U single point, 2 runs (24 atoms, 6 k-points, spin-polarised): 9 to 12 s each on 4 vCPUs (AMD EPYC).", "PBEsol+U search for the lowest filling of the orbitals (24 atoms, 6 k-points, spin-polarised, light settings): 9.5 min on 4 vCPUs (AMD EPYC).", "Together these used 5.4 vCPU-hours."]}}